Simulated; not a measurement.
{"formula": "Ti3FeRu4", "space_group": "P4/mmm", "property": "optical response and colour of a metal", "method": {"name": "r²SCAN", "program": "dft", "known_error": "In our tests on 21 metals, its reflectance near 633 nm missed the measured one by 4 percentage points in the median, but by 19 to 28 in copper, TiN and AuAl₂, and in an earlier test by 38 in VN."}, "notes": ["The spectrum is that of independent particles, without local fields or spin–orbit coupling. The free electrons' damping isn't calculated, but taken as 0.1 eV. The transitions between bands are smeared by 0.1 eV, and their lifetimes, which would smooth peaks and dips, are left out.", "A reflectance is a flat surface's at normal incidence, and the colour is that of its mirror reflection in daylight. They and ε are means over polarisations. The film is free-standing and has that mean ε, and the sunlight is AM1.5G. The sphere is far smaller than the wavelength, and a value for a range is a mean over photon energy.", "These are the figures of the magnetic order that is given, and can change much with that order. The plasma energy and colour can be far off if the moments are false.", "The lowest plasmon is taken as the first energy at which ε₁ rises through zero with an ε₂ under 2, or under 5 if that zero is sharp. The strongest peak of energy loss can lie far higher. Over 8 eV ε₁ often grazes zero, so the plasmon can be many eV wide, and another zero could have counted. Its energy hasn't been tested against measurement.", "The remaining notes are on the crystal's structure and ground state.", "r²SCAN puts the magnetic metals Cr, Fe and Co too low in energy beside many of their compounds, so one that has been made can seem unstable, most of all where that element is among its competing phases.", "r²SCAN can give a metal moments that are too large, or that the real one lacks, and can choose the wrong order."], "caution": "The crystal's structure or ground state is in some doubt; see the notes after the results.", "structure": {"cell": {"a": 3.059, "c": 12.085}, "sites": [["Ti", "1a", 0, 0, 0], ["Ti", "2g", 0, 0, 0.2562], ["Fe", "1b", 0, 0, 0.5], ["Ru", "2h", 0.5, 0.5, 0.1261], ["Ru", "2h", 0.5, 0.5, 0.3781]], "relaxed_in": "r²SCAN", "starting_structure": "a calculated one from the Alexandria database"}, "values": {"unscreened_plasma_energy_of_free_electrons_eV": 4.45, "least_unscreened_plasma_energy_over_polarisations_eV": 4.23, "polarisation_of_plasmon_and_onset": "none, as they are those of the mean ε", "lowest_plasmon_eV": 10.63, "interband_onset_eV": null, "reflectance_percent": {"450 nm": 60, "550 nm": 59, "633 nm": 59, "650 nm": 59}, "permittivity_at_633_nm": {"ε1": 19, "ε2": 38}, "interband_ε2": {"0.5 eV": 26, "0.75 eV": 19, "1 eV": 14, "1.25 eV": 18, "1.5 eV": 25, "2 eV": 38, "3 eV": 32, "5 eV": 12}, "colour_CIELAB": {"L*": 81, "a*": 0, "b*": -1, "C*": 1}, "sunlight_absorbed_by_an_opaque_piece_percent": 43, "daylight_through_a_10_nm_film_percent": 11, "width_of_hyperbolic_range_eV": 0.0, "absorption_of_a_small_sphere_in_water_um2_per_um3": {"400 to 700 nm": 6.7, "700 to 1350 nm": 2.8}, "mean_interband_ε2_from_800_to_2500_nm": 19}, "ground_state": {"method": "r²SCAN", "program": "dft", "energy_above_hull_meV_per_atom": 12, "magnetic_order": "ferromagnetic", "kind_of_order_is_decided_in_this_method": false}, "notes_on_the_results": {"notes": ["The free electrons' plasma energy is 4.45 eV (4.6 across c and 4.2 along c). The mean ε₁ first rises through zero at 0.84 eV, but with an ε₂ of 21 that is too damped to count as a plasmon. The lowest zero that is sharp, or has little loss, is the plasmon at 10.63 eV.", "Up to 8 eV, the mean ε₂ of the transitions between bands has a local peak of 38 at 2.0 eV. It is already over 1 at 0.3 eV, the lowest energy that is looked at, so no onset is given. A clear window, in which it stays under 1 just above the plasmon, is looked for only where the plasmon lies under 5 eV.", "At 633 nm, depending on the polarisation, it reflects 61% across c and 57% along c, a contrast of 3 points by the unrounded values.", "Between 0.5 and 5 eV, a small sphere of it in water absorbs with its most prominent peak at 0.88 eV, where its cross-section for each volume is 4.4 μm² per μm³ and ε is 3.4 + 18i for the polarisation that absorbs most. By 5 eV that cross-section has risen further, to 35. The sphere's plasmon needs ε₁ near −3.5 and a small ε₂.", "From 2.90 eV to 3.18 eV, ε₁ is negative for one polarisation and positive for another. But to count as hyperbolic it has to be larger in size than ε₂ in both, and no such range is 0.05 eV wide. Within that stretch it comes nearest at 3.07 eV, where ε is −3.0 + 30i across c and 3.4 + 33i along c.", "The remaining notes are on the crystal's structure and ground state.", "The magnetic order is undecided, since the lowest states are too close to rank with confidence."]}, "run_times": {"this_property": ["r²SCAN single point with independent-particle optics (8 atoms, 784 k-points, 137 bands, k·p interpolation between the k-points, spin-polarised): 4.2 min on 4 vCPUs (AMD EPYC)."]}}